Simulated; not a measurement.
{"formula": "Zn2Te3O8", "space_group": "C2/c", "property": "point defect", "of": {"defect": "Sm on Te's site", "site": ["Te", "8f", 0.1368, 0.2035, 0.0534]}, "method": {"name": "HSE06 supercell at one k-point, with the atoms held where r²SCAN left them after a search in PBEsol, and corrected for its size, with the 4f electrons of Sm held in the core, as many as Sm³⁺ has", "program": "VASP 6.6.1, with our DFT code for the band gap and the permittivities, and pydefect 0.10.1 for the correction", "known_error": "This sort of defect wasn't checked systematically, but donors' levels deeper than 0.1 eV were 0.3 eV from measured ones on average, and anion vacancies' 0.5 eV; any level at which the 4f shell of Sm gains or loses an electron is missing, and so is any charge that needs one; it binds localised holes less deeply than our study in r²SCAN, by up to 2 eV in the widest gaps."}, "notes": ["The 4f electrons of Sm are held in the core, so any band edge, level or trapping that they would bring is left out.", "This Sm has no valence electron left to give once the defect's charge is −1, so at +1 the further holes are on the host's atoms. Only the nearest neighbours are listed, so longer bonds may be left out.", "The remaining notes are on the crystal's structure and ground state.", "The gap in r²SCAN is typically 20 to 30% too narrow, by our tests."], "caution": "Some of these results are doubtful; see the notes after them.", "values": {"host_band_gap_eV": 4.75, "stable_charges": [1, -1], "further_charges_may_be_stable": true, "transition_levels": [{"charges": "+1/-1", "above_valence_band_eV": 1.34, "below_conduction_band_eV": 3.41}]}, "structure": {"cell": {"a": 12.696, "b": 5.192, "c": 11.833, "beta": 99.71}, "sites": [["Zn", "8f", 0.2275, 0.2197, 0.3427], ["Te", "4e", 0, 0.8664, 0.25], ["Te", "8f", 0.1368, 0.2035, 0.0534], ["O", "8f", 0.0815, 0.0908, 0.3545], ["O", "8f", 0.1133, 0.1037, 0.6411], ["O", "8f", 0.1971, 0.388, 0.1863], ["O", "8f", 0.2355, 0.5179, 0.4624]], "relaxed_in": "r²SCAN", "starting_structure": "a measured one from the Crystallography Open Database"}, "ground_state": {"method": "r²SCAN", "program": "our DFT code", "energy_above_hull_meV_per_atom": 0, "magnetic_order": "none"}, "notes_on_the_results": {"notes": ["Charges from +3 to −1 were calculated, in a supercell of 78 atoms whose images lie 10.0 Å apart. There, at one mean-value k-point, away from Γ, VASP relaxed 14 defect structures with PBEsol, and then, with r²SCAN, the best at each charge that the defect held. A relaxation stops, often at its first step in the second functional, once it is predicted to gain under 4 meV more in the first or 8 meV in the second, and that gain is counted. One that runs out of steps may have up to 50 meV left. The size correction (after Kumagai and Oba) uses a static permittivity of 10 to 29 by axis. Of two sites it is on the one that is lowest at a charge of −1, by 0.08 eV in PBEsol. Its other charges were started only there, and on another site its levels may differ.", "VASP then ran HSE06 on five of the defect's structures and on the perfect cell, with the atoms held. Those are the states that were stable in r²SCAN or might become so, and the hybrid hasn't tested any other charge. The valence-band top is the perfect cell's highest level, moved by r²SCAN's step from its k-point to the true top, and the gap of 4.8 eV is HSE06's by our DFT code. These values leave out spin–orbit coupling, which narrows the ground state's gap by 0.03 eV.", "A charge of +2 isn't counted, since in r²SCAN the last carrier at +2 lies on the host, and is repelled by the defect.", "As the Fermi level rises through the gap, the defect's charge seems to go from +2 to +1, then −1. (+2/+1) isn't settled, and came out 0.55 eV above the valence-band top and 4.20 eV below the conduction-band bottom. (+1/−1) lies 1.34 eV above the valence-band top and 3.41 eV below the conduction-band bottom. It takes more than one electron at once (negative U), and there the charge 0 lies 0.20 eV higher.", "Counting from the valence-band top, the study from r²SCAN's energies, in the same gap, has (+2/+1) at 0.54 eV; (+1/0) at 1.24 eV; (0/−1) at 1.38 eV. That study's energy at a charge of 0 isn't plain r²SCAN's, whose self-interaction tends to spread a carrier. The trapped hole's energy is taken from its orbital, as calculated in the same structure without that carrier. Not all of that study's levels are settled.", "At a charge of −1, it has 5 O at 2.15 to 2.57 Å, where Te had 4 O at 1.89 to 2.30 Å, and lies 0.4 Å off the site. At a charge of +1, it has 6 O at 2.15 to 2.60 Å, where Te had 4 O at 1.89 to 2.30 Å, and lies 0.6 Å off the site. At a charge of +2, with one unpaired electron and 87% of the atoms' spin on one O, it has 7 O at 2.17 to 2.62 Å, where Te had 4 O at 1.89 to 2.30 Å, and lies 0.7 Å off the site.", "With self-interaction taken out, the study in r²SCAN traps a hole 1.38 eV from the valence-band top, at a charge of 0. Methods can differ by half an eV or more on such a carrier, even on one structure.", "HSE06 often makes so wide a gap too narrow, by a few tenths of an eV or, in the widest, by over 2 eV, so levels may lie further from one edge or both than is given, and one just inside the true gap may be missed."]}, "run_times": {"this_property": ["Our DFT code, r²SCAN single point (26 atoms, 24 k-points): 10 s on 4 vCPUs (AMD EPYC 9R45).", "Our DFT code, HSE06 single point with band energies (26 atoms, 16 k-points, bands at 4 k-points): 2.2 min on 16 vCPUs (AMD EPYC).", "Our DFT code, r²SCAN single point with band energies (26 atoms, 60 k-points, bands at 4 k-points): 21 s on 4 vCPUs (Intel Xeon 6975P-C).", "Our DFT code, r²SCAN DFPT Γ-point phonons, permittivity and Born charges with their ground state (26 atoms, 24 k-points, further k-points of its own for the field's response): 78 s on 16 vCPUs (Intel Xeon).", "pydefect, finite-size charge corrections, 27 runs: 2 to 5 s each on 4 vCPUs (AMD EPYC), summing to 83 s.", "Its runs, timed or not, include those on the perfect crystal, and the semilocal search for the defect's structures."]}}